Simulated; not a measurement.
{"fragment": "Cl", "formula": "Cl", "covered_by": "O*, 10 in the cell, or 9.9 a nm²", "face": "Rh(111)", "about": "Part of a network of reactions for the thermal atomic layer deposition of Rh on itself. The slab was cut from the crystal at rev-vdW-DF2's lattice (a = 3.811 Å), and is 6.6 Å thick, with its lowest 50% of atoms held. In rev-vdW-DF2's tests of this slab with Cl, CO and an adatom, a finer k-mesh than the energies' moved an energy of adsorption by up to 0.01 eV (0.6%), a wider cell (where the site was the same) by 0.04 eV (2.1%), and more held layers by 0.06 eV (3.0%), where the percentages are of those energies' mean size. The clean slab has no moment in rev-vdW-DF2, but r²SCAN+rVV10 has a magnetic state that is 3 meV an atom lower, which isn't used.", "method": "Plane-wave PAW DFT in our DFT code. rev-vdW-DF2 made the structures and vibrations, from starts that learned potentials proposed, and r²SCAN+rVV10, optB88-vdW and RPBE are single points on those structures. optB88-vdW is close kin to rev-vdW-DF2, so their agreement shows little. RPBE has no dispersion, so it binds large fragments too weakly, to the slab and to each other. A star marks what is adsorbed. Energies are electronic, with no zero-point energy unless they say so. PET-MAD ran with D3 dispersion. The slab is Rh64, with its lowest 32 atoms held, in a cell of 1.01 nm² by 22.5 Å, with a dipole correction. Its k-mesh is 2×2 shifted for structures and 3×3 shifted for energies, which are extrapolated from a Gaussian smearing of 0.2 eV. Each energy had a search for lower electronic states. rev-vdW-DF2's also tested for a magnet, and the other methods have spin only where it found one. In a bond or a structure the slab's atoms are marked (s) and the layer's (l), and z is from the slab's highest atom under the layer alone. Atoms count as bonded within 1.22 times the sum of their covalent radii plus 0.1 Å, and hollows of different stacking aren't told apart. Wavenumbers are with the slab held still, so by the reduced mass the stretch of a bond to one of its atoms is too low, by up to about half where that atom is much the lighter. The layer is held still too, so the stretch of a heavy atom's bond to one of its light atoms can be several times too low. The layer's copies are spectators, and whatever the equation names is added to them. Every structure has that same count, which stay whole on the slab but are arranged anew, and its energy is taken against the layer alone, as its own search arranged it, which needn't be the lowest way. What is added can squeeze the spectators into the rest of a small cell, which can cost more than on a wide face at this coverage. Only a metal atom that is added, bare or in a complex, may bond to spectators, and not if one of its ligands is their like. Any other bond to one counts as another species, and so as another step. Whether such a layer would form, or last at a process's temperature, isn't tested here.", "the_layer_alone_in_rev-vdW-DF2": {"copies_by_their_bonds": {"O to 3 Rh": 10}}, "known_errors": ["Against 9 binding energies of H, O and small molecules on Ru, Rh and Ir, derived from measurements, the mean absolute error was 0.33 eV (29% of the mean size) in rev-vdW-DF2, 0.49 (43%) in r²SCAN+rVV10, 0.33 (29%) in optB88-vdW and 0.29 (25%) in RPBE. In rev-vdW-DF2, all of them were too strong. RPBE's error is mostly that of NH₃ and two alkanes, which it binds too weakly or not at all. In rev-vdW-DF2, 7 differences between them of over 0.2 eV (0.61 on average) were 25% off, and 100% had the right sign. So rev-vdW-DF2 missed our pass mark (0.2 eV and 25%, with differences under 50% off and 85% right in sign). Trends between faces are barely tested. No measured case had a halogen, a precursor or a large ligand, or was on Mo or a compound.", "That check is of clean faces. Among spectators only two values were checked, water's binding among O on Ru and CO's barrier to burning among O on Rh (with 0.44 of a layer, against the measured 0.5), and the mean absolute error was 0.18 eV (20% of the mean size) in rev-vdW-DF2, 0.33 (37%) in r²SCAN+rVV10, 0.18 (21%) in optB88-vdW and 0.27 (30%) in RPBE. These are too few for a pass.", "A lower arrangement may exist. A fragment that is no step's reactant has seldom had such a start.", "Of 161 random states and tops on covered faces, a search twice as long from another seed found one lower by over 0.1 eV for 29 (18%), by 1.12 eV at most, and only a higher one for 25. It found one for 1 of the 2 that had none.", "In 14 random cases with no spin in the narrower cells, VASP's r²SCAN+rVV10 gave the saddles' heights over their two ends within 0.008 eV of this program's on average (1.0% of their mean size), and 0.04 eV at worst."], "search": "The learned potential PET-MAD relaxed 56 starts, and then 32 changes to the lowest. Another learned potential relaxed the lowest again. DFT relaxed 5 of the proposed structures.", "reaction": "Cl(g) → Cl*", "its_energy_eV": {"covered": {"rev-vdW-DF2": -2.24, "r²SCAN+rVV10": -2.34, "optB88-vdW": -2.22, "RPBE": -1.63, "range": "0.71 eV, 34% of their mean size (0.12 eV without RPBE)", "signs": "agree"}, "clean": {"rev-vdW-DF2": -3.6, "r²SCAN+rVV10": -3.81, "optB88-vdW": -3.52, "RPBE": -2.95}}, "rise_from_the_clean_face_eV": {"rev-vdW-DF2": 1.36, "r²SCAN+rVV10": 1.47, "optB88-vdW": 1.29, "RPBE": 1.32, "range": "0.18 eV, 13% of their mean size (0.18 eV without RPBE)", "signs": "agree"}, "in_rev-vdW-DF2": {"bonded": "Cl to 1 Rh", "bonded_on_the_clean_face": "Cl to 3 Rh", "bonds_to_the_slab_Å": {"Cl1–Rh(s)": [2.27]}, "bader_charge_e": -0.31, "work_function_eV": {"the_layer_alone": 6.58, "with_it": 6.76}, "wavenumbers_cm-1": "88 91 299", "to_the_nearest_spectators_Å": ["Cl1–O(l) 3.16", "Cl1–O(l) 3.16", "Cl1–O(l) 3.20"], "structure_Å": "Cl1 0.00 0.00 2.11; Rh(s) 0.00 -0.05 -0.15; O(l) -2.57 1.55 1.11; O(l) 0.12 -3.00 1.13; O(l) 2.65 1.45 1.07"}, "run_times": ["a search for a fragment's layers with the learned potential PET-MAD (84 atoms): 712 s on 16 vCPUs (AMD EPYC).", "anneals by molecular dynamics, and relaxations with a learned potential, and not DFT (74 atoms): 93 s on one shared H100.", "relaxations with a learned potential, and not DFT, 2 runs (74 to 75 atoms): 1 to 2 s each on one shared H100.", "rev-vdW-DF2 relaxation of a slab in our DFT code, 10 runs (74 to 75 atoms): 32 to 110 s each on 16 vCPUs (AMD EPYC, Intel Xeon).", "rev-vdW-DF2 single point on a slab in our DFT code, with a search for lower electronic states, 4 runs (74 to 75 atoms): 22 to 558 s each on 16 vCPUs (AMD EPYC, Intel Xeon).", "a search for a fragment's poses with the learned potential PET-MAD (65 atoms): 40 s on 16 vCPUs (AMD EPYC).", "a search for a fragment's poses among spectators with the learned potential PET-MAD (75 atoms): 95 s on 16 vCPUs (AMD EPYC).", "r²SCAN+rVV10 single point on a slab in our DFT code, with a search for lower electronic states, 2 runs (74 to 75 atoms): 106 to 187 s each on 16 vCPUs (AMD EPYC).", "optB88-vdW single point on a slab in our DFT code, with a search for lower electronic states, 2 runs (74 to 75 atoms): 52 to 56 s each on 16 vCPUs (AMD EPYC).", "RPBE single point on a slab in our DFT code, with a search for lower electronic states, 2 runs (74 to 75 atoms): 33 to 129 s each on 16 vCPUs (AMD EPYC, Intel Xeon).", "rev-vdW-DF2 force constants of an adsorbate by finite differences in our DFT code (75 atoms): 190 s on 16 vCPUs (Intel Xeon)."]}